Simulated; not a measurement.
{"formula": "Ba5(BO3)3F", "space_group": "Pnma", "property": "relaxed structure and ground state", "method": {"name": "PBE+D3", "program": "dft", "in_general": "The crystal is relaxed with density functional theory in a plane-wave PAW code, using PBE+D3, with spin. That is PBE, a GGA functional, with the D3(BJ) correction for dispersion forces. DFT starts from a learned potential's guess (PET-MAD or PET-OMat) where that lies near the starting structure, and from the starting structure too where the guess goes far. A few collinear magnetic orders are tried wherever a moment survives, and the relaxation keeps the starting symmetry unless such an order lowers it. All this is at 0 K, for perfectly ordered crystals, without zero-point energy, spin–orbit coupling or a Hubbard U."}, "values": {"volume_Å3_per_atom": 16.2, "density_g_per_cm3": 5.02, "formation_energy_eV_per_atom": -2.975, "band_gap_eV": 4.19, "least_direct_gap_eV": 4.19, "magnetic_order": "none"}, "structure": {"cell": {"a": 7.623, "b": 14.849, "c": 10.303}, "sites": [["Ba", "4c", 0.2125, 0.25, 0.0207], ["Ba", "8d", 0.0262, 0.6102, 0.2529], ["Ba", "8d", 0.247, 0.119, 0.3744], ["B", "4c", 0.2207, 0.25, 0.6139], ["B", "8d", 0.1989, 0.0404, 0.0606], ["O", "4c", 0.0657, 0.25, 0.5439], ["O", "4c", 0.2184, 0.25, 0.7495], ["O", "4c", 0.3809, 0.25, 0.5501], ["O", "8d", 0.092, 0.0893, 0.1444], ["O", "8d", 0.2199, 0.0377, 0.605], ["O", "8d", 0.2248, 0.0685, 0.9329], ["F", "4c", 0.3895, 0.25, 0.236]], "relaxed_in": "PBE+D3", "starting_structure": "a measured one from the Crystallography Open Database", "before_relaxation": {"space_group": "Pnma", "cell": {"a": 7.608, "b": 14.83, "c": 10.287}, "sites": [["Ba", "4c", 0.2123, 0.25, 0.0207], ["Ba", "8d", 0.0262, 0.6101, 0.2517], ["Ba", "8d", 0.2441, 0.1195, 0.3737], ["B", "4c", 0.2194, 0.25, 0.6147], ["B", "8d", 0.1996, 0.0407, 0.0597], ["O", "4c", 0.0654, 0.25, 0.5461], ["O", "4c", 0.2187, 0.25, 0.7494], ["O", "4c", 0.3794, 0.25, 0.5507], ["O", "8d", 0.0919, 0.0884, 0.1428], ["O", "8d", 0.2193, 0.0373, 0.6052], ["O", "8d", 0.2265, 0.0685, 0.9336], ["F", "4c", 0.3984, 0.25, 0.2351]]}}, "measured": ["Measured at an unlisted temperature: a = 7.608 Å, b = 14.830 Å and c = 10.287 Å (Rashchenko et al., Journal of Applied Crystallography, 2013; COD 2300387). The relaxed volume is 0.5% larger. In the measured cell, the relaxed fractional coordinates put every atom within 0.07 Å of its measured place."], "notes_on_the_results": {"notes": ["Relaxed Ba₅(BO₃)₃F: space group Pnma, 72 atoms in the primitive cell, 16.20 Å³ per atom, 5.02 g/cm³", "Neighbours: Ba1 has 1 F at 2.60 Å and 7 O at 2.63 to 2.86 Å. Ba2 has 9 O at 2.61 to 3.21 Å. Ba3 has 2 F at 2.64 and 3.54 Å and 6 O at 2.67 to 2.96 Å [1 more O at 3.63 Å]. B1 and B2 have 3 O at 1.38 to 1.40 Å. O1, O2 and O3 have 1 B at 1.38 to 1.40 Å and 5 Ba at 2.63 to 3.03 Å. O4 has 1 B at 1.39 Å and 4 Ba (3 at 2.67 to 2.86 and 1 at 3.21 Å). O5 has 1 B at 1.39 Å and 3 Ba (1 at 2.61, 1 at 2.67 and 1 at 2.69 Å). O6 has 1 B at 1.39 Å and 4 Ba at 2.73 to 2.86 Å. F has 6 Ba (3 at 2.60 to 2.64 and 3 at 3.51 to 3.54 Å). The shortest Ba–B distance is 3.08 Å and Ba–Ba 3.81 Å.", "Formation energy: −2.975 eV per atom, from bcc Ba (space group Im-3m), α-rhombohedral B (space group R-3m), O₂ molecules and F₂ molecules.", "Magnetism: no moments survive from a start with parallel spins.", "Band gap (PBE+D3): 4.19 eV, direct, at Γ."]}, "run_times": {"this_calculation": ["The learned potential PET-MAD, first guess at the structure, which DFT may not use (72 atoms): 19 s on 4 vCPUs (AMD EPYC).", "PBE+D3 single point, 2 runs (72 atoms): 36 s (36 k-points) and 40 s (12 k-points, spin-polarised) on 16 vCPUs (Intel Xeon).", "PBE+D3 relaxation (72 atoms, 12 k-points, 6 steps): 19 s on 16 vCPUs (AMD EPYC).", "PBE+D3 single point with band energies, 2 runs (72 atoms, 12 k-points): 21 s (bands at 4 k-points) and 27 s (bands at 28 k-points) on 16 vCPUs.", "s-dftd3, D3 dispersion energies at several volumes (72 atoms): 1 s on 4 vCPUs (AMD EPYC).", "Together these used 39 vCPU-minutes."]}}